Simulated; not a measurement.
{"formula": "Ba3Cr2TaO9", "space_group": "Ama2", "property": "a calculation that gave no result", "of": {"calculation": "magnetocrystalline anisotropy", "settings": {"functional": "r2SCAN", "self-consistent": false}}, "method": {"name": "magnetocrystalline anisotropy, for the crystal as relaxed in r²SCAN+U (U = 1 eV on Cr)", "program": "dft"}, "notes": ["The remaining notes are on the crystal's structure and ground state.", "The crystal's structure is within 0.1 Å of space group P6_3/mmc.", "r²SCAN+U can choose the wrong magnetic order, or give one to a crystal that really has none.", "With a U, an order of the d orbitals can distort a crystal far more than it really does."], "structure": {"cell": {"a": 14.053, "b": 9.918, "c": 5.709}, "sites": [["Ba", "4b", 0.25, 0.0013, 0], ["Ba", "8c", 0.0973, 0.1668, 0.4973], ["Cr", "8c", 0.1584, 0.3341, 0.9995], ["Ta", "4a", 0, 0, 0.9986], ["O", "4b", 0.25, 0.2592, 0.2201], ["O", "4b", 0.25, 0.2621, 0.7822], ["O", "4b", 0.25, 0.4814, 0.997], ["O", "8c", 0.0808, 0.1648, 0.9961], ["O", "8c", 0.0807, 0.4169, 0.2464], ["O", "8c", 0.0808, 0.4177, 0.7435]], "relaxed_in": "r²SCAN+U (U = 1 eV on Cr)", "starting_structure": "a guess, made by putting other elements into another crystal's structure, and relaxing or resizing it with learned potentials"}, "ground_state": {"method": "r²SCAN+U", "program": "dft", "energy_above_hull_meV_per_atom": 13, "magnetic_order": "antiferromagnetic"}, "notes_on_the_results": {"notes": ["The anisotropy is not settled, since the spins' response to spin–orbit coupling comes out unstable. An unstable response may be the method's fault, or the calculated collinear order may be no minimum.", "The remaining notes are on the crystal's structure and ground state.", "The crystal's relaxation began in space group P6_3/mmc with 30 atoms in the primitive cell, and didn't keep that symmetry.", "In our tests on oxides of tetravalent or pentavalent Cr, so narrow a gap in r²SCAN with a U was typically a quarter of HSE06's. So it may be several times too narrow, though the only one that we could set against measurement was too wide."]}, "run_times": {"this_calculation": ["r²SCAN single point with force-theorem magnetic anisotropy, stopped by an error, 3 runs (30 atoms, 50 k-points, spin-polarised): 3.4 to 6.7 min each on 16 vCPUs (AMD EPYC), summing to 14 min."]}}